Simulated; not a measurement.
{"formula": "C18H10FeN6Ni", "space_group": "Pnnm", "property": "band gap under pressure", "method": {"name": "r²SCAN+rVV10, from cells of slightly less and more volume with the shape and atoms relaxed, at 0 K", "program": "dft", "known_error": "In our tests of r²SCAN on nine mostly stiff crystals without moments, the gap's dE/d ln V was on average 1.0 eV from the measured one and its dE/dP 7 meV per GPa, though a soft crystal's error per GPa can be many times that."}, "notes": ["Its molecules, chains or layers are only weakly bound to one another, so the modulus, and any slope per GPa, is rough.", "The remaining notes are on the crystal's structure and ground state.", "The gap in r²SCAN+rVV10 is typically 20 to 30% too narrow, by our tests."], "caution": "Some of these results are doubtful; see the notes after them.", "values": {"gap_slope_with_pressure_meV_per_GPa": 26.2, "gap_slope_with_log_volume_eV": -0.62, "least_direct_gap_slope_with_log_volume_eV": -0.54, "hydrostatic_bulk_modulus_GPa": 23.7}, "structure": {"cell": {"a": 6.807, "b": 16.982, "c": 6.903}, "sites": [["Fe", "2a", 0, 0, 0], ["Ni", "2c", 0, 0.5, 0], ["C", "4g", 0.0374, 0.249, 0], ["C", "4g", 0.0763, 0.1681, 0], ["C", "4g", 0.1592, 0.7266, 0], ["C", "4g", 0.1938, 0.3041, 0], ["C", "4g", 0.2537, 0.8622, 0], ["C", "4g", 0.3046, 0.7834, 0], ["C", "4g", 0.3241, 0.3522, 0], ["C", "8h", 0.1864, 0.5146, 0.1873], ["N", "4g", 0.0658, 0.8864, 0], ["N", "8h", 0.1921, 0.0159, 0.1945], ["H", "4g", 0.1938, 0.6643, 0], ["H", "4g", 0.2257, 0.1463, 0], ["H", "4g", 0.364, 0.908, 0], ["H", "4g", 0.4379, 0.3954, 0], ["H", "4g", 0.458, 0.7667, 0]], "relaxed_in": "r²SCAN+rVV10", "starting_structure": "a measured one from the Crystallography Open Database"}, "ground_state": {"method": "r²SCAN+rVV10", "program": "dft", "energy_above_hull_meV_per_atom": 340, "band_gap_eV": 1.94, "magnetic_order": "none"}, "notes_on_the_results": {"notes": ["With 2% less and more volume (steps of 0.02 in ln V), and the shape and atoms relaxed, the pressure changes by +0.50 and −0.44 GPa, which is a bulk modulus of 23.7 GPa. Each 1% of volume changes a by 0.26%, b by 0.59% and c by 0.16%.", "The r²SCAN+rVV10 gap changes by +13 meV when squeezed and by −12 meV when stretched, so dE/d ln V is −0.62 eV and dE/dP is 26.2 meV per GPa.", "The least direct gap changes by +11 meV when squeezed and by −11 meV when stretched, so its dE/d ln V is −0.54 eV and its dE/dP is 22.9 meV per GPa.", "A slope of under 1 eV in the volume is within the method's error, so even its sign is unsure.", "The remaining notes are on the crystal's structure and ground state.", "Its volume ends 12% smaller than in the measured structure from which it began. The calculation leaves out thermal and zero-point expansion.", "The crystal's relaxation began in space group P2_12_12 with 72 atoms in the primitive cell, and ended within 0.03 Å of the higher symmetry of space group Pnnm."]}, "run_times": {"this_property": ["r²SCAN+rVV10 relaxation in a fixed cell, 8 runs (72 atoms, 60 k-points): from 47 s (4 steps) to 3.3 min (8 steps) on 16 vCPUs, summing to 17 min.", "r²SCAN+rVV10 single point with band energies, 3 runs (72 atoms, bands at 33 k-points): from 34 s (18 k-points) to 50 s (12 k-points) on 16 vCPUs (Intel Xeon), summing to 2.1 min.", "Together these used 5.0 vCPU-hours."]}}